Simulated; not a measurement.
{"formula": "MgSnN2", "space_group": "I-42d", "property": "point defect", "of": {"defect": "Co on Sn's site"}, "method": {"name": "HSE06 supercell at one k-point, with the atoms held where r²SCAN left them after a search in PBEsol, and corrected for its size", "program": "VASP 6.6.1, with our DFT code for the band gap and the permittivities, and pydefect 0.10.1 for the correction", "known_error": "Twelve levels of V to Ni in five semiconductors, none an oxide or halide, lay 0.2 eV too near the valence band on average and up to 0.75."}, "notes": ["Charges from +3 to −3 were calculated, in a supercell of 64 atoms whose images lie 9.7 Å apart. There, at one mean-value k-point, away from Γ, VASP relaxed 33 defect structures with PBEsol, and then, with r²SCAN, the best at each charge that the defect held. A relaxation stops, often at its first step in the second functional, once it is predicted to gain under 4 meV more in the first or 8 meV in the second, and that gain is counted. One that runs out of steps may have up to 50 meV left. The size correction (after Kumagai and Oba) uses a static permittivity of 9.3 to 10.2 by axis.", "Where Co has a partly filled d or f shell, its levels are less sure, since its structures and spins come from semilocal functionals, and a hybrid too can misplace such a shell.", "Only the nearest neighbours are listed, so longer bonds may be left out.", "The remaining notes are on the crystal's structure and ground state.", "The gap in r²SCAN is typically 20 to 30% too narrow, by our tests."], "values": {"host_band_gap_eV": 2.18, "stable_charges": [1, 0, -1], "transition_levels": [{"charges": "+1/0", "above_valence_band_eV": 0.65, "below_conduction_band_eV": 1.53}, {"charges": "0/-1", "above_valence_band_eV": 1.3, "below_conduction_band_eV": 0.88}]}, "structure": {"cell": {"a": 4.83, "c": 9.564}, "sites": [["Mg", "4a", 0, 0, 0], ["Sn", "4b", 0, 0, 0.5], ["N", "8d", 0.254, 0.25, 0.125]], "relaxed_in": "r²SCAN", "starting_structure": "a calculated one from the Open Quantum Materials Database"}, "ground_state": {"method": "r²SCAN", "program": "our DFT code", "energy_above_hull_meV_per_atom": 21, "magnetic_order": "none"}, "notes_on_the_results": {"notes": ["VASP then ran HSE06 on five of the defect's structures and on the perfect cell, with the atoms held. Those are the states that were stable in r²SCAN or might become so, with any other spin that lay lowest in PBEsol but that neither of the two could hold, and the hybrid hasn't tested any other charge. The valence-band top is the perfect cell's highest level, moved by r²SCAN's step from its k-point to the true top, and the gap of 2.2 eV is HSE06's by our DFT code. These values leave out spin–orbit coupling, which hardly changes the ground state's gap.", "As the Fermi level rises through the gap, the defect's charge goes from +1 to 0, then −1. (+1/0) lies 0.65 eV above the valence-band top and 1.53 eV below the conduction-band bottom. (0/−1) lies 1.30 eV above the valence-band top and 0.88 eV below the conduction-band bottom.", "Counting from the valence-band top, the study from r²SCAN's energies, in the same gap, has (+2/+1) at 0.30 eV; (+1/0) at 1.19 eV; (0/−1) at 1.83 eV.", "At a charge of −1, with four unpaired electrons and 81% of the atoms' spin on one Co, it has 4 N at 1.96 Å, where Sn had 4 N at 2.07 Å. At a charge of 0, with five unpaired electrons and 69% of the atoms' spin on one Co, it has 4 N at 1.90 Å, where Sn had 4 N at 2.07 Å. At a charge of +1, it has 4 N at 1.81 Å, where Sn had 4 N at 2.07 Å.", "The remaining notes are on the crystal's structure and ground state.", "The crystal lies 21 meV per atom above another structure of this formula, one from the Materials Project in space group Pna2_1."]}, "run_times": {"this_property": ["Our DFT code, HSE06 single point (8 atoms, 147 k-points): 7.6 min on 16 vCPUs (AMD EPYC).", "Our DFT code, r²SCAN single point with band energies (8 atoms, 6×6×6 k-mesh, bands at 4 k-points): 8 s on 4 vCPUs (AMD EPYC).", "Our DFT code, r²SCAN DFPT Γ-point phonons, permittivity and Born charges with their ground state (8 atoms, 200 k-points, further k-points of its own for the field's response): 28 s on 16 vCPUs (AMD EPYC).", "pydefect, finite-size charge corrections, 42 runs: 2 to 3 s each on 4 vCPUs, summing to 1.7 min.", "Its runs, timed or not, include those on the perfect crystal, and the semilocal search for the defect's structures."]}}